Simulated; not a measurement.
{"formula": "FrTlSb", "space_group": "C2/m", "property": "refractive index and optical absorption", "method": {"name": "r²SCAN+rVV10 by independent particles, moved to HSE06's gap, without excitons, local fields, phonons or spin–orbit coupling", "program": "dft", "known_error": "In our tests on 54 crystals with direct gaps over 1.2 eV, it missed the refractive index measured below the gap by 3% on average, while Abbe numbers were about a quarter too high, and absorption near the edge was often only half the measured."}, "notes": ["Local fields, which are strong in a molecule or a molecular ion, would lower the index most along its bonds, and can halve the birefringence. If p, d or f levels of Tl and Sb form a band edge, spin–orbit coupling mixes them, which can brighten a weak or forbidden transition, though not one that parity forbids, and can shrink the spread between polarisations.", "Coordinates of k are in the reciprocal axes of the conventional cell.", "The remaining notes are on the crystal's structure and ground state.", "Nearly all the compounds of Fr from which the hull is built are copies of like elements' compounds, so a missing competing phase is likelier than usual."], "caution": "Some of these results are doubtful; see the notes after them.", "values": {"refractive_index_at_long_wavelengths": 3.65, "electronic_permittivity": 13.3, "refractive_index_at_589_nm": 3.18, "refractive_index_at_589_nm_by_polarisation": {"at 14° from c": 2.99, "along b": 3.3, "at 43° from a": 3.38}, "birefringence_at_long_wavelengths": 1.678, "birefringence_at_589_nm": 0.391, "abbe_number": null, "onset_of_direct_absorption_at_1_per_μm_eV": 0.75, "onset_above_band_gap_eV": 0.19, "onset_of_direct_absorption_at_10_per_μm_eV": 0.89, "direct_absorption_at_589_nm_per_μm": 15, "efficiency_of_an_ideal_solar_cell_0.5_μm_thick_by_direct_absorption_percent": 15.5}, "structure": {"cell": {"a": 9.012, "b": 13.801, "c": 4.82, "beta": 119.83}, "sites": [["Fr", "4g", 0, 0.159, 0], ["Tl", "4h", 0, 0.3747, 0.5], ["Sb", "4i", 0.3188, 0, 0.7851]], "relaxed_in": "r²SCAN+rVV10", "starting_structure": "a guess, made by putting other elements into another crystal's structure, with its cell estimated from like compounds, by learned potentials and a fit to DFT's volumes"}, "ground_state": {"method": "r²SCAN+rVV10", "program": "dft", "energy_above_hull_meV_per_atom": 25, "magnetic_order": "none"}, "notes_on_the_results": {"notes": ["Every transition is moved up by 0.20 eV, which makes the least direct gap 0.75 eV, as in HSE06. The band gap in HSE06 is 0.56 eV, and without phonons nothing is absorbed between the two.", "The transition across r²SCAN+rVV10's least direct gap, at the zone-boundary point k = (0.5, 0.5, 0), is weak: its Kane energy 2|p|²/m is 0.87 eV, as a mean over polarisations. The first transition at that point whose mean Kane energy is 1 eV or more lies 0.55 eV higher.", "Some polarisation reaches 1 per μm at 0.75 eV, and at 0.97 eV all of them do, a spread of 0.23 eV. The first polarisation lies at 3° from c and the last nearly perpendicular to the bc plane, 84° apart.", "Up to 8 eV, the mean ε₂, smoothed by 0.1 eV, has peaks of 11 at 1.1 eV, 14 at 3.2 eV and 13 at 3.9 eV.", "Light of 589 nm lies above the direct gap, so the index there is the real part of a complex one, which we haven't tested and which can change fast with the wavelength. The mean index rises by 0.6479 from 656 to 486 nm, for an Abbe number of 3.4, which doesn't count, since the crystal absorbs at or near those wavelengths.", "Sunlight (AM1.5G) offers 64.2 mA/cm² above the band gap of 0.56 eV, of which a film 500 nm thick on a mirror, with no reflection at its front, absorbs 57.1 by direct transitions. With only the radiative loss of a perfect absorber with that gap, a film's efficiency would be 15.5%.", "Spin–orbit coupling, which is left out, narrows the least direct gap by 0.10 eV, and may move the onsets by as much.", "The onsets share the error of HSE06's gap. In our tests on 27 semiconductors to which it gave under 1 eV, HSE06 missed the measured gap by 0.2 eV on average.", "The remaining notes are on the crystal's structure and ground state.", "In r²SCAN+rVV10, a gap as narrow as this crystal's is often half the real one, or less."]}, "run_times": {"this_property": ["HSE06 single point with band energies (6 atoms, 72 k-points, bands at 7 k-points): 24 s on 16 vCPUs (Intel Xeon).", "r²SCAN+rVV10 single point with independent-particle optics, 2 runs (6 atoms, 135 k-points): 67 s (1 k-point for the optics, 12 empty bands) and 18 min (44 empty bands, k·p interpolation between the k-points) on 4 vCPUs (Intel Xeon).", "Together these used 81 vCPU-minutes."]}}